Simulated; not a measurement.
{"material": "amorphous Al₇₈Ti₂₂ oxide", "nominal_atomic_percent": {"Al": 29.89, "O": 61.69, "Ti": 8.43}, "how_its_cells_were_made": "The learned potential PET-MAD-S 1.6 cooled 6 melts of about 100 atoms (starting temperature 2800 to 3800 K) at 62 to 84 K/ps, with its pressure corrected to DFT's, to 45% of their starting temperature, and then to 300 K in a few ps. VASP, in r²SCAN+rVV10 without spin, then relaxed each glass's atoms and volume at 0 K. Springs kept the hot anions from pairing. So fast a quench leaves more disorder than a real glass has, and the composition may really crystallise or unmix.", "cell": "Number 4 of 6. One cell's values scatter about the glass's.", "atoms_in_the_cell": {"Al": 30, "O": 63, "Ti": 9}, "structure": {"method": "A learned potential's quench, last relaxed in r²SCAN+rVV10 by our DFT code.", "cubic_cell_side_angstrom": 10.328, "positions_angstrom": {"Al": [[5.15, 1.32, 8.77], [4.44, 4.32, 5.29], [7.14, 5.15, 2.15], [3.97, 9.05, 5.06], [3.57, 9.29, 0.09], [9.38, 5.61, 4.22], [0.9, 7.99, 2.92], [2.44, 1.42, 1.41], [1.21, 5.08, 1.96], [5.4, 1.2, 5.64], [9.33, 7.65, 0.44], [10.19, 2.8, 2.81], [6.29, 8.15, 3.08], [3.45, 6.73, 3.72], [7.1, 5.56, 6.12], [9.0, 8.3, 5.21], [1.21, 9.72, 5.21], [2.14, 3.56, 6.57], [3.18, 3.85, 9.94], [0.79, 8.7, 7.78], [9.6, 4.48, 10.25], [4.16, 4.01, 2.33], [9.76, 1.37, 5.47], [6.72, 9.5, 7.16], [2.89, 0.6, 7.52], [5.02, 0.87, 2.55], [2.6, 1.7, 4.18], [7.35, 2.99, 4.57], [8.18, 1.6, 8.44], [3.23, 6.6, 6.92]], "O": [[4.39, 7.33, 8.0], [5.07, 8.3, 0.31], [7.88, 4.63, 3.66], [0.07, 8.6, 1.51], [3.0, 3.09, 5.11], [7.47, 3.16, 8.87], [10.13, 7.99, 9.1], [5.61, 2.97, 5.1], [3.18, 7.34, 5.35], [5.44, 9.58, 5.99], [0.3, 4.59, 3.47], [1.2, 1.19, 5.31], [3.86, 2.29, 2.43], [0.15, 3.65, 1.26], [2.75, 9.73, 6.21], [5.45, 5.4, 9.76], [2.04, 2.26, 7.76], [5.57, 5.67, 5.47], [3.67, 0.09, 1.46], [8.21, 8.63, 6.87], [6.94, 6.84, 2.21], [3.82, 0.06, 9.02], [3.95, 5.05, 3.68], [10.17, 3.25, 9.04], [6.74, 0.81, 7.85], [6.63, 1.75, 3.03], [9.87, 7.29, 3.81], [1.87, 9.18, 3.72], [6.12, 0.89, 10.32], [9.17, 1.1, 2.2], [8.62, 6.4, 5.68], [3.33, 4.87, 6.69], [9.5, 10.13, 4.68], [0.14, 6.06, 0.58], [4.42, 1.51, 7.1], [9.4, 5.43, 8.46], [0.49, 4.14, 6.31], [1.45, 1.91, 2.84], [1.99, 6.62, 2.67], [4.17, 0.58, 4.26], [8.28, 9.18, 0.64], [1.16, 0.47, 0.5], [4.71, 2.96, 9.54], [6.88, 6.3, 7.72], [2.27, 2.4, 10.26], [5.76, 4.12, 1.69], [9.33, 1.87, 7.1], [1.25, 10.33, 8.21], [7.99, 4.53, 0.7], [7.24, 1.07, 5.26], [2.44, 7.96, 10.31], [0.28, 8.55, 6.14], [9.32, 0.88, 9.59], [6.25, 9.8, 2.29], [9.12, 2.45, 4.24], [2.86, 4.53, 1.27], [2.3, 5.12, 9.15], [7.94, 6.95, 9.91], [7.54, 8.8, 4.15], [1.79, 7.24, 7.76], [4.61, 8.08, 3.56], [7.89, 3.95, 6.19], [6.62, 8.79, 8.79]], "Ti": [[6.53, 9.53, 0.28], [0.87, 1.65, 9.19], [8.45, 7.09, 8.19], [5.66, 7.11, 9.13], [9.41, 3.9, 7.33], [7.79, 0.35, 3.6], [1.52, 6.69, 9.51], [9.76, 0.04, 0.91], [6.34, 3.9, 10.11]]}}, "density": {"method": "The volume that VASP's r²SCAN+rVV10 gave after the learned potential's quench.", "known_error": "It was 4% from the measured density (root mean square) in 45 oxide glasses and dense films.", "g_per_cm3": 3.39}, "thermal_conductivity": {"method": "Calculated by the harmonic theory of Allen and Feldman, in r²SCAN+rVV10 without spin, by our plane-wave PAW DFT code. That relaxed the cell's atoms again at its volume, to 0.003 eV/Å, and found its force constants by perturbation theory, at 500 eV and Γ. They were interpolated to 4×4×4 wavevectors, with the long-ranged forces of the Born charges. A mode's diffusivity sums its couplings to the others by the heat flux, and we gave that sum's delta function a Gaussian's standard deviation of 1.4 meV, which is four spacings of the lower half of the modes. The modes have Bose–Einstein statistics, and the structure is frozen at every temperature. Anharmonicity, the long free paths of sound waves, any electrons' heat and a film's interfaces are left out.", "known_error": "It usually reads low, and it failed its check on films. For about 55 bulk oxide glasses at room temperature, it gave a median 0.8 of the measured value, and 0.65 to 1.1 for eight in ten. About a quarter of those were measured as diffusivities, which we multiplied by our own heat capacities. For 19 oxide and nitride films the median was 0.8 too, but that range was 0.5 to 1.6, and it predicted the changes between one laboratory's films no better than assuming none. In–Zn and In–Ga–Zn oxides read 0.45 to 0.75, and no oxide of Hf or Zr could be checked. Other temperatures are nearly unchecked, and the cold values can be much lower still, as Si₃N₄'s was at 100 K.", "at_300_k_w_per_m_k": 1.44, "along_x_y_and_z_at_300_k_w_per_m_k": [1.54, 1.41, 1.37], "by_temperature_w_per_m_k": {"100 K": 0.567, "150 K": 0.887, "200 K": 1.13, "250 K": 1.31, "300 K": 1.44, "400 K": 1.6, "500 K": 1.7, "600 K": 1.76}}, "dielectric_response": {"method": "Perturbation theory in r²SCAN+rVV10 by our DFT code, on a shifted 2×2×2 mesh, with the ions' part from the harmonic modes at Γ. One soft mode can dominate that part in a cell.", "known_error": "These weren't themselves checked against measurements. In 356 oxide cells both constants were a median 2% above those of a method in VASP, whose static constant erred by about 25% against measured oxides. That one was 1.6 to 1.8 times too high for five of nine films with much La or Zr, and only 0.4 to 0.6 of the four highest measured constants, those of Nb₂O₅, SrTa₂O₆, LaLuO₃ and a bismuth borate.", "electronic_dielectric_constant": 3.44, "static_dielectric_constant": 12.1, "mean_born_charges_e": {"Al": 2.93, "O": -2.0, "Ti": 4.24}}, "run_times": ["r²SCAN+rVV10 relaxation, perturbation theory with a field and Allen–Feldman sums in our DFT code (102 atoms): 434 s on 16 vCPUs (AMD EPYC)."]}